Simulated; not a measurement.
{"formula": "CdFe2I2Br6", "space_group": "P-3", "property": "magnetic ground state among collinear orders", "method": {"name": "r²SCAN+U+rVV10 (U = 2.5 eV on Fe)", "program": "dft", "known_error": "On oxides and halides with a U in our tests, it told rightly whether a magnet has a net moment or is an antiferromagnet in 158 of 184, missed measured ordered moments by 0.3 μB on average, and gave an order to 10 of 11 that really have none. Its competing phases and elements may have used any of our builds. Put on one zero, their energies agreed within 0.13 meV per atom in nine of ten, but about one magnetic run in fifty ended in another state."}, "notes": ["The moments are spins alone, and a site's is that within a sphere whose radius is about 0.4 of its atom's shortest bond.", "The values with spin–orbit coupling rest on a further run, with no atom moved and the spins started along c. All the others leave it out.", "In our tests on five chlorides and bromides, the gap in r²SCAN with a U was up to 1.5 eV too narrow."], "caution": "Some of these results are doubtful; see the notes after them.", "structure": {"cell": {"a": 6.735, "c": 9.867}, "sites": [["Cd", "1a", 0, 0, 0], ["Fe", "2d", "1/3", "2/3", 0.2372], ["I", "2d", "1/3", "2/3", 0.4885], ["Br", "6g", -0.0093, 0.3311, 0.1636]], "relaxed_in": "r²SCAN+U+rVV10 (U = 2.5 eV on Fe)", "starting_structure": "a calculated one from the Alexandria database"}, "values": {"magnetic_order": "antiferromagnetic", "kind_of_order_is_decided_in_this_method": true, "net_moment_μB_per_formula_unit": 0.0, "site_moments_μB": {"Fe": [3.83, -3.83], "I": [0.17, -0.17], "Br": [0.1, -0.1]}, "with_spin_orbit": {"sizes_of_spin_moments_μB": {"Fe": 3.82, "I": 0.17}}, "without_it_on_the_same_k_points": {"sizes_of_spin_moments_μB": {"Fe": 3.83, "I": 0.17}}, "list_of_orders": [{"order": "the ground state's order (spins opposed in all of the Fe–Fe pairs at 6.10 Å and all at 6.47 Å)", "energy_meV_per_magnetic_atom": -14.7}, {"order": "spins opposed in 2/3 of the Fe–Fe pairs at 6.10 Å and 2/3 at 6.47 Å", "energy_meV_per_magnetic_atom": -13.6}, {"order": "spins opposed in none of the Fe–Fe pairs at 6.10 Å and all at 6.47 Å", "energy_meV_per_magnetic_atom": -13.4}, {"order": "spins opposed in 1/3 of the Fe–Fe pairs at 6.10 Å and 2/3 at 6.47 Å", "energy_meV_per_magnetic_atom": -12.9}, {"order": "parallel spins", "energy_meV_per_magnetic_atom": 0}]}, "ground_state": {"method": "r²SCAN+U+rVV10", "program": "dft", "energy_above_hull_meV_per_atom": 150}, "notes_on_the_results": {"notes": ["By their coarse meshes of k-points, the list's energies can be several meV off.", "Spins are opposed in all of the Fe–Fe pairs at 6.09 Å and in all at 6.48 Å. The spins form alternating (001) layers, 4.7 to 5.2 Å apart. With its spins parallel, the net moment is 10.00 μB per formula unit, which counts the spin outside the spheres too.", "This is the lowest state found from 14 collinear starts. The list's distances and energies, per Fe, are from rougher runs with fewer k-points, on the structure relaxed from parallel spins. With the two compared states relaxed and with the full k-points, this state lies 14.8 meV per Fe below parallel spins. The list leaves out further states, from −9.7 up."]}}